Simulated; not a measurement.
{"formula": "Au2GeBi", "space_group": "R3m", "property": "plasma frequency and Fermi velocity", "method": {"name": "r²SCAN", "program": "The DFT code and BoltzTraP2 26.3.1", "known_error": "In our tests on 28 metals, its plasma frequencies missed the measured ones by 13% in the median and were mostly too high, most of all in the magnets Fe and FeSn, at 1.7 and 2.6 times the measured."}, "notes": ["BoltzTraP2 interpolated the bands from 663 irreducible k-points. The sums over the Fermi surface are at 300 K, without spin–orbit coupling. The plasma frequency is Drude's, unscreened. All electrons are taken to have one mean free path λ, which isn't calculated. Correlations that make electrons heavier are left out."], "structure": {"cell": {"a": 4.078, "c": 18.869}, "sites": [["Au", "3a", 0, 0, 0], ["Au", "3a", 0, 0, 0.1989], ["Ge", "3a", 0, 0, 0.5982], ["Bi", "3a", 0, 0, 0.7679]], "relaxed_in": "r²SCAN", "starting_structure": "a calculated one from the Alexandria database"}, "values": {"plasma_frequency_eV": 6.95, "rms_fermi_velocity_1e5_m_per_s": 9.62, "resistivity_times_mean_free_path_1e-16_ohm_m2": 10.2, "lowest_plasma_frequency_eV": 6.86, "highest_plasma_frequency_eV": 7.14, "resistivity_times_mean_free_path_along_best_axis_1e-16_ohm_m2": 9.55, "resistivity_times_mean_free_path_along_worst_axis_1e-16_ohm_m2": 10.6}, "ground_state": {"method": "r²SCAN", "program": "dft", "energy_above_hull_meV_per_atom": 140, "magnetic_order": "none"}, "notes_on_the_results": {"notes": ["The plasma frequency is 6.86 eV in the ab plane and 7.14 along c, with a root mean square of 6.95. On their own k-mesh, these sums have 0.45 states per eV and atom at the Fermi level.", "The resistivity times λ is 10.6 × 10⁻¹⁶ Ω m² in the ab plane and 9.55 along c, with a harmonic mean of 10.2."]}, "run_times": {"this_property": ["r²SCAN single point with band energies, 4 runs (4 atoms, 500 k-points): from 21 s (bands at 98 k-points) to 53 s (bands at 320 k-points) on 4 vCPUs (Intel Xeon), summing to 2.4 min.", "r²SCAN single point with band energies (4 atoms, 500 k-points, bands at 663 k-points): 18 s on 16 vCPUs (Intel Xeon).", "BoltzTraP2, band interpolation and Boltzmann transport, 3 runs (4 atoms, 4 bands): from 6 s (98 irreducible k-points) to 8 s (663 irreducible k-points) on 4 vCPUs (AMD EPYC), summing to 21 s.", "Together these used 16 vCPU-minutes."]}}